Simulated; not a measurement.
{"property": "migration barrier, by several methods", "host": "CaF2", "host_structure": "fluorite-type", "defect": "interstitial Ni", "charge": 2, "unpaired_electrons": 2, "definition": "The highest point of the lowest path that was found on which the guest can travel without end in at least one direction, counted from the defect's lowest form (a form is a relaxed local minimum), at a fixed charge and spin. As for diffusion in equilibrium, the path needn't pass through that form, though a guest that starts there has to get out of it first. The guest may take a host atom's site while that atom stays beside it (within 3.3 Å for the lowest form, unless the path has a lower one, and about 4.7 Å on the way, or 0.3 Å more in the larger cell). It leaves out the energy to form the defect, and any trapping at others. That path is r²SCAN's, for travel in all three dimensions. A rough first look in r²SCAN tried the charges +2, +1 and 0. This one was taken as the lowest of those over part of the gap. It needn't be the stable one at a given Fermi level.", "in_every_method": "The structures are r²SCAN's, in fixed supercells on the host's r²SCAN lattice, and the other methods' values are at those. A method shares the doubts of those that it builds on. There is no zero-point, thermal or spin–orbit term, and the two functionals have no added dispersion term. The number of unpaired electrons is held. A charged cell has a uniform background, and no correction, which would nearly cancel in a barrier.", "check_against_measurements": "Only the two functionals were set against measurements of anything like this defect. The search can miss a lower form or path, which no later method would mend, and a measured barrier can include trapping or be along a harder direction.", "methods": [{"method": "r²SCAN", "program": "dft", "how": "Plane-wave PAW DFT, on the host's r²SCAN lattice, with the supercell fixed and all atoms free. Forms were relaxed from many starts and joined by climbing-image elastic bands, in r²SCAN at 420 eV, in 81 sites with one mean-value k-point. The search then went on from its low forms and hops in 324 sites with the Γ point. In all it took 129 relaxations and 135 bands in r²SCAN. r²SCAN's barrier is from single points on the deciding structures, at 520 eV with one mean-value k-point. Those runs were made earlier, and aren't among the times below.", "known_error": "It missed 10 loosely measured barriers of interstitials, most in nitrides, by 0.43 eV on average (at worst 1.15 too low).", "barrier_eV": 2.1}, {"method": "HSE06", "program": "dft", "how": "r²SCAN's value, plus the change from r²SCAN to HSE06 in self-consistent single points, in 81 sites at 520 eV with one mean-value k-point.", "known_error": "With its own structures it did about as well as r²SCAN on those.", "doubts": ["Some of these results are doubtful; see the notes after them."], "barrier_eV": 2.02, "notes_on_the_results": {"doubts": ["r²SCAN's value in the smaller cell, where this and the later corrections are taken, differs from the larger cell's by 0.29 eV."]}}, {"method": "RPA+ on r²SCAN's orbitals", "program": "dft", "how": "r²SCAN's value, plus the change from r²SCAN to exact exchange with random-phase correlation and a local short-range correction, evaluated once on r²SCAN's orbitals. That is for the whole cell of 81 sites at 500 eV, without the cores' correlation, at the one k-point (½, ½, 0).", "known_error": "It wasn't checked on this sort of defect, and was no nearer than r²SCAN to other guests' measured barriers. Another k-point moved its change by up to 0.24 eV in a test with a small gap, and by 0.03 or less in four others.", "barrier_eV": 2.21, "each_run_with_its_scf": ["23.5 minutes on 32 vCPUs, with 25 GiB", "23.6 minutes on 32 vCPUs, with 25 GiB"]}, {"method": "RPA+ on HSE06's orbitals", "program": "dft", "how": "HSE06's value, plus the change from HSE06 to exact exchange with random-phase correlation and a local short-range correction, evaluated once on HSE06's orbitals. That is for the whole cell of 81 sites at 500 eV, without the cores' correlation, at the one k-point (½, ½, 0).", "known_error": "It wasn't checked on this sort of defect, and was no nearer than r²SCAN to other guests' measured barriers. Other k-points moved its change by up to 0.05 eV in five hops in Si and Ge.", "barrier_eV": 2.19, "each_run_with_its_scf": ["30.4 minutes on 32 vCPUs, with 35 GiB", "31.3 minutes on 32 vCPUs, with 35 GiB"]}, {"method": "CCSD(T) embedded in RPA+", "program": "dft", "how": "The value in RPA+ on HSE06's orbitals, plus the change when coupled cluster with singles, doubles and perturbative triples replaces it for a region around the defect, in the same cell and at the same k-point. It keeps about 8 to 11 virtual natural orbitals for each occupied one, with an MP2 correction for more. The rest of the crystal stays in RPA+.", "known_error": "It wasn't checked on this sort of defect, and was no nearer than r²SCAN to other guests' measured barriers. A larger region or more virtual orbitals moved it by up to 0.03 eV in five simple closed-shell hops.", "why_null": "It wasn't run, since a region of whole shells, with all the nearest neighbours of the atoms that change, would have over about 33 occupied orbitals, the limit that was set for these machines' memory.", "barrier_eV": null}], "structures": {"about": "r²SCAN's places in the smaller cell, in Å, of the atoms near the change, at the minimum and then at the saddle, where like atoms are paired by nearness. The saddle needn't lie beside the minimum, so the arrows needn't show a single hop, and an atom's periodic image may be nearer to the guest than the place that is shown.", "unit_cell_ang": [[5.439, 0.0, 0.0], [0.0, 5.439, 0.0], [0.0, 0.0, 5.439]], "supercell_ang": [[0.0, 8.158, 8.158], [8.158, 0.0, 8.158], [8.158, 8.158, 0.0]], "atoms": ["Ni 0.00 0.00 0.00 → -1.02 0.80 0.30", "F 1.24 1.24 -1.11 → 0.66 1.09 -0.73", "F -1.11 1.24 1.24 → -0.59 1.88 1.79", "F -4.00 1.36 1.36 → -2.88 1.32 1.01", "F -1.24 1.11 -1.24 → -1.70 1.21 -1.44", "F -1.24 -1.24 1.11 → -1.28 -0.86 1.24", "F 1.24 -1.11 1.24 → 1.32 -1.42 1.39", "F 1.11 -1.24 -1.24 → 1.33 -1.34 -1.38", "Ca -2.92 -0.05 -0.05 → -3.22 -0.34 -0.33", "Ca -2.74 2.74 2.74 → -2.60 2.78 2.74", "Ca 0.05 2.92 0.05 → 0.12 3.20 0.06", "Ca 0.06 0.05 2.92 → 0.17 0.01 2.91", "Ca 2.92 0.05 0.05 → 2.74 -0.05 0.06", "Ca -5.43 0.01 2.73 → -5.51 -0.08 2.84", "Ca -5.43 2.73 0.01 → -5.50 2.78 -0.06", "Ca -0.05 -0.05 -2.92 → -0.06 -0.05 -2.74", "F 1.43 1.43 1.43 → 1.72 1.19 1.60", "F -1.43 -1.43 -1.43 → -1.48 -1.38 -1.33", "F -1.37 4.05 1.38 → -1.37 4.26 1.35", "F -1.37 1.38 4.05 → -1.38 1.33 4.16", "Ca 2.74 2.74 -2.74 → 2.84 2.79 -2.85", "F -4.08 1.37 4.07 → -4.08 1.39 3.86", "F -4.08 4.07 1.37 → -4.08 3.94 1.35", "F -4.05 -1.38 1.38 → -4.15 -1.36 1.35", "F -4.05 1.38 -1.38 → -4.31 1.27 -1.35", "F -6.75 1.40 1.40 → -6.49 1.39 1.46", "F 1.38 4.05 -1.38 → 1.46 4.03 -1.43", "F 4.05 1.38 -1.38 → 3.81 1.30 -1.47", "F 1.36 1.36 -4.00 → 1.37 1.34 -3.86", "Ca -0.05 -2.92 -0.05 → 0.04 -2.72 -0.02", "F 1.38 4.14 1.38 → 1.45 4.16 1.44", "F 1.38 1.38 4.14 → 1.38 1.41 4.20", "F -1.36 4.08 4.08 → -1.31 4.09 4.08"]}, "run_times": ["r²SCAN single point, in the DFT code, 2 runs (82 atoms): 20 to 29 s each on 16 vCPUs (AMD EPYC).", "HSE06 single point, in the DFT code, 2 runs (82 atoms): 79 to 175 s each on 16 vCPUs (AMD EPYC).", "RPA+ single point on r²SCAN's orbitals, in the DFT code, 2 runs (82 atoms): 1,409 to 1,419 s each on 32 vCPUs (AMD EPYC).", "RPA+ single point on HSE06's orbitals, in the DFT code, 2 runs (82 atoms): 1,824 to 1,879 s each on 32 vCPUs (AMD EPYC)."]}